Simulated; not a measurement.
{"formula": "GaAl7N8", "space_group": "Cm", "property": "a dopant's or impurity's charge states, levels and formation energy", "of": {"defect": "W on Al's site", "site": ["Al", "4b", 0.3348, 0.2494, 0.1681]}, "series": ["Guests on Al's site in GaAl7N8 (Cm)", "W on Al's site in different crystals"], "results": {"r²SCAN": {"method": {"name": "r²SCAN supercell at one k-point, searched from several starting structures in PBEsol, corrected for its size, and set against HSE06's band edges, with the energies of the states that are stable or nearly so from a larger supercell of 128 atoms", "program": "VASP 6.6.1 for the supercells and the alignment of the band edges, and our DFT code for the host's permittivities, gap in HSE06 and competing phases, with our own scripts for the search, the relaxations and the size correction", "known_error": "As it's run here, against 33 measured levels of 4d and 5d metals on a site (21 in Si or Ge), this method was 0.18 eV off on average, or 14% of the gap (35% at worst), and mostly too high, where guessing mid-gap is 26% off. Any that it didn't find in the gap (5) count as at its edge. That passed our mark. The tests of the method as it's run here weren't blind: the calculation, and our rules for which values count, were refined after results on those cases had been seen, though nothing was fitted to them. Formation energies were checked only for 8 interstitial 3d metals in Si, and were 0.43 eV (16%) from measured ones on average, and mostly too low.", "formation_energies": "They are VASP's, all lowered by 0.18 eV, which is our DFT code's difference from it on single points at a charge of +1, each with its own elements. That is because VASP's PAW files here are lighter. At a charge of +3 the shifted energy still lies about 0.15 eV above our DFT code's."}, "values": {"host_band_gap_in_HSE06_eV": 5.23, "stable_charges": [3, 2, 1, 0, -1, -2], "transition_levels": [{"charges": "+3/+2", "above_valence_band_eV": 1.7, "below_conduction_band_eV": 3.53}, {"charges": "+2/+1", "above_valence_band_eV": 2.3, "below_conduction_band_eV": 2.93}, {"charges": "+1/0", "above_valence_band_eV": 4.0, "below_conduction_band_eV": 1.23}, {"charges": "0/-1", "above_valence_band_eV": 4.91, "below_conduction_band_eV": 0.32}, {"charges": "-1/-2", "above_valence_band_eV": 5.01, "below_conduction_band_eV": 0.21}], "formation_energy_with_fermi_level_at_valence_band_top_eV": {"+3": -3.65, "+2": -1.94, "+1": 0.36, "0": 4.36, "-1": 9.27, "-2": 14.28, "-3": 20.05}, "formation_energy_with_fermi_level_in_mid_gap_eV": 2.97, "growth_for_these_energies": {"favours_the_defect": "most", "chemical_potentials_from_elements_at_0_K_eV": {"W": 0.0, "Al": -2.23}, "in_equilibrium_with": ["N₂ gas at 1000 K and 1 bar", "elemental W", "solid AlN from the Materials Project"]}, "unpaired_electrons": {"+3": 0, "+2": 1, "+1": 2, "0": null, "-1": null, "-2": null}, "capture_of_a_carrier": {"charge_before": 2, "captures": "electron", "zero_phonon_line_eV": 2.93, "relaxation_energy_eV": 0.68, "mean_phonon_energy_meV": 93, "huang_rhys_factor": 7.4, "classical_barrier_to_nonradiative_capture_eV": 1.84, "emission_peak_if_radiative_eV": 2.24, "emission_width_at_300_K_eV": 0.61}}, "bader_charges": {"method": "Bader's partition of r²SCAN's density in our DFT code, on VASP's structures and spins, in units of e. They are usually much smaller than formal charges.", "by_the_cell's_charge": {"+3": {"guest": 2.57, "atom_that_it_replaces": 2.5, "nearest_neighbours": [{"element": "N", "count": 4, "mean_charge": -1.9, "in_the_perfect_crystal": -2.4}]}, "+2": {"guest": 2.28, "atom_that_it_replaces": 2.5, "nearest_neighbours": [{"element": "N", "count": 4, "mean_charge": -2.0, "in_the_perfect_crystal": -2.4}]}, "+1": {"guest": 1.95, "atom_that_it_replaces": 2.5, "nearest_neighbours": [{"element": "N", "count": 4, "mean_charge": -2.09, "in_the_perfect_crystal": -2.4}]}, "0": {"guest": 1.51, "atom_that_it_replaces": 2.5, "nearest_neighbours": [{"element": "N", "count": 4, "mean_charge": -2.15, "in_the_perfect_crystal": -2.4}]}, "−1": {"guest": 1.13, "atom_that_it_replaces": 2.5, "nearest_neighbours": [{"element": "N", "count": 4, "mean_charge": -2.19, "in_the_perfect_crystal": -2.4}]}, "−2": {"guest": 0.68, "atom_that_it_replaces": 2.5, "nearest_neighbours": [{"element": "N", "count": 4, "mean_charge": -2.28, "in_the_perfect_crystal": -2.4}]}}}, "second_code": {"method": "Our DFT code repeated the stable states in r²SCAN as single points on VASP's structures and spins, with its own PAW files and its own energies of the elements. It then searched each for a lower electronic state, with the spin free and the atoms held. The structures, the band edges, any change in a larger supercell and any hydrogen-like estimate are taken from the first calculation, so those aren't checked.", "levels_above_valence_band": {"(+3/+2)": {"VASP_eV": 1.7, "dft_eV": 1.78, "difference_as_percent_of_the_gap": 1.5}, "(+2/+1)": {"VASP_eV": 2.3, "dft_eV": 2.37, "difference_as_percent_of_the_gap": 1.2}, "(+1/0)": {"VASP_eV": 4.0, "dft_eV": 4.03, "difference_as_percent_of_the_gap": 0.6}, "(0/−1)": {"VASP_eV": 4.91, "dft_eV": 4.98, "difference_as_percent_of_the_gap": 1.3}, "(−1/−2)": {"VASP_eV": 5.01, "dft_eV": 4.98, "difference_as_percent_of_the_gap": -0.6}}, "formation_energy_from_the_elements_in_mid_gap": {"VASP_eV": 5.37, "dft_eV": 5.2, "difference_as_percent": -3.3}, "search_by_charge": {"+3": "It found no state more than 0.05 eV lower.", "+2": "It found no state more than 0.05 eV lower.", "+1": "It found no state more than 0.05 eV lower.", "0": "It found no state more than 0.05 eV lower.", "−1": "It found no state more than 0.05 eV lower.", "−2": "It found no state more than 0.05 eV lower."}}, "g0w0": {"method": "Our DFT code ran G₀W₀ from r²SCAN, without spin–orbit coupling, on the host's own cell, with a k-mesh of 3×3×3, and on the defect's closed shells, with the supercell's 64 sites and one k-point. A closed shell's quasiparticle gives the level with the atoms held, and our own code corrects that for the cell's size, taking its charge as a point. VASP's energy of the relaxation that follows is added where an electron leaves, and subtracted where one arrives. A level that takes several electrons at once is the mean of its steps. These levels weren't converged in the cell's size or checked against measurements, and a d or f level can depend strongly on the functional from which G₀W₀ starts.", "host's_gap_eV": 5.96, "levels": {"(+3/+2)": {"r²SCAN's_level_as_percent_of_HSE06's_gap": 33, "G₀W₀'s_level_above_its_valence_band_eV": 1.86, "as_percent_of_its_gap": 31, "steps": [{"from_charge": 3, "to_charge": 2, "G₀W₀'s_level_with_the_atoms_held_eV": 2.49, "r²SCAN's_relaxation_energy_eV": 0.69, "change_in_a_larger_supercell_eV": 0.06}]}}}}, "HSE06": {"method": {"name": "HSE06 supercell at one k-point, with the atoms relaxed from where r²SCAN left them after a search in PBEsol, and corrected for its size, with r²SCAN's changes of energy in a larger supercell of 128 atoms", "program": "Our DFT code, after the semilocal runs in VASP 6.6.1, with our own scripts for the search, the relaxations and the size correction", "known_error": "As it's run here, against 33 measured levels of 4d and 5d metals on a site (21 in Si or Ge), this method was 0.12 eV off on average, or 10% of the gap (32% at worst), and mostly too high, where guessing mid-gap is 26% off. Any that it didn't find in the gap (6) count as at its edge. That passed our mark. The tests of the method as it's run here weren't blind: the calculation, and our rules for which values count, were refined after results on those cases had been seen, though nothing was fitted to them."}, "values": {"host_band_gap_eV": 5.23, "stable_charges": [3, 2, 1, 0, -1, -2], "transition_levels": [{"charges": "+3/+2", "above_valence_band_eV": 1.56, "below_conduction_band_eV": 3.67}, {"charges": "+2/+1", "above_valence_band_eV": 2.23, "below_conduction_band_eV": 3.0}, {"charges": "+1/0", "above_valence_band_eV": 3.93, "below_conduction_band_eV": 1.3}, {"charges": "0/-1", "above_valence_band_eV": 4.85, "below_conduction_band_eV": 0.38}, {"charges": "-1/-2", "above_valence_band_eV": 4.94, "below_conduction_band_eV": 0.29}], "capture_of_a_carrier": {"charge_before": 2, "captures": "electron", "zero_phonon_line_eV": 3.0, "relaxation_energy_eV": 0.76, "mean_phonon_energy_meV": 93, "huang_rhys_factor": 8.1, "classical_barrier_to_nonradiative_capture_eV": 1.67, "emission_peak_if_radiative_eV": 2.25, "emission_width_at_300_K_eV": 0.64}}}, "DD-RSH-CAM": {"method": {"name": "DD-RSH-CAM supercell at one k-point, with the atoms relaxed from where r²SCAN left them after a search in PBEsol, and corrected for its size, with r²SCAN's changes of energy in a larger supercell of 128 atoms", "program": "Our DFT code, after the semilocal runs in VASP 6.6.1, with our own scripts for the search, the relaxations and the size correction", "known_error": "As it's run here, against 31 measured levels of 4d and 5d metals on a site (21 in Si or Ge), this method was 0.17 eV off on average, or 13% of the gap (32% at worst), and mostly too high, where guessing mid-gap is 25% off. Any that it didn't find in the gap (6) count as at its edge. That passed our mark. It gave no value for 2 more. The tests of the method as it's run here weren't blind: the calculation, and our rules for which values count, were refined after results on those cases had been seen, though nothing was fitted to them."}, "values": {"host_band_gap_eV": 5.99, "stable_charges": [3, 2, 1, 0, -2], "transition_levels": [{"charges": "+3/+2", "above_valence_band_eV": 2.01, "below_conduction_band_eV": 3.98}, {"charges": "+2/+1", "above_valence_band_eV": 2.65, "below_conduction_band_eV": 3.34}, {"charges": "+1/0", "above_valence_band_eV": 4.47, "below_conduction_band_eV": 1.51}, {"charges": "0/-2", "above_valence_band_eV": 5.46, "below_conduction_band_eV": 0.53}], "capture_of_a_carrier": {"charge_before": 2, "captures": "electron", "zero_phonon_line_eV": 3.34, "relaxation_energy_eV": 0.79, "mean_phonon_energy_meV": 96, "huang_rhys_factor": 8.3, "classical_barrier_to_nonradiative_capture_eV": 2.05, "emission_peak_if_radiative_eV": 2.55, "emission_width_at_300_K_eV": 0.66}}}}, "agreement": "The functionals r²SCAN, HSE06 and DD-RSH-CAM agree that this defect can turn positive (a donor level) or negative (an acceptor level), but not on its charges: in r²SCAN and HSE06 it is stable at a charge of +3, +2, +1, 0, −1 and −2; in DD-RSH-CAM at +3, +2, +1, 0 and −2. A level counts here however deep it is, and needn't dope the crystal. Of the levels that can be compared, (+3/+2) differs most: r²SCAN, HSE06 and DD-RSH-CAM put it 33%, 30% and 34% of the way up their gaps, and differ by 4% of the gap. These results aren't independent: the hybrids start from r²SCAN's structures and spins, or from each other's, and try no other charge, and r²SCAN takes HSE06's band edges.", "formation_energy_from_the_elements_in_mid_gap": {"about": "The guest comes from its element at 0 K, and any atom that it replaces returns to its own, so no compound limits their chemical potentials. The Fermi level is in the middle of HSE06's gap, and each method has its own lowest charge there. The elements have r²SCAN's structures and magnetic orders in each method, but for weak moments and moves worth under 0.05 eV, and any change that r²SCAN found in a larger supercell is added in each. Unless it's noted otherwise, the r²SCAN and rev-vdW-DF2 values are VASP's, shifted by our DFT code's difference from it on single points in r²SCAN. The HSE06 value comes from the same code and supercells as its levels, with no dispersion forces. The rev-vdW-DF2 value comes from single points in VASP on r²SCAN's structures and spins, at each charge within 0.5 eV of the lowest in r²SCAN. HSE06's and rev-vdW-DF2's formation energies haven't been checked against measurements. HSE06's value rests on elemental W, and a hybrid is poorly suited to a metal with partly filled d bands.", "r²SCAN": {"program": "VASP, shifted towards our DFT code", "charge": 1, "energy_eV": 5.2}, "HSE06": {"program": "our DFT code", "charge": 1, "energy_eV": 5.21, "by_charge_with_fermi_level_at_valence_band_top_eV": {"+3": -1.19, "+2": 0.36, "+1": 2.59, "0": 6.52, "−1": 11.37, "−2": 16.31}}, "rev-vdW-DF2": {"program": "VASP, shifted towards our DFT code", "charge": 1, "energy_eV": 5.39}, "agreement": {"on_the_sign": "they agree", "spread_eV": 0.19, "spread_as_percent_of_the_mean_size": 4}}, "explaining_quantities": {"about": "These are for the first supercell, and the charges that came out stable, except those whose energy is only an estimate. Each functional relaxes from the last one's structure, and stops once it's predicted to gain under 8 meV more (16 in r²SCAN, after its first step), so distances may be a few hundredths of an Å off its own minimum, or still the last one's. One k-point can split bonds that should be equal, by as much as 6% for a soft centre in a narrow gap, and so a splitting of that size doesn't show a real distortion. A guest's move off its site may be false too. Orbitals are Kohn–Sham ones at the supercell's one k-point, which misses the band edges, and count from that functional's own valence-band top with no correction for the cell's charge, so they aren't transition levels. The nearest atoms needn't all be bonded.", "host_band_edges_on_r²SCAN's_structure_with_the_mean_potentials_aligned": {"r²SCAN": {"valence_band_top_eV": 0.0, "conduction_band_bottom_eV": 4.48}, "HSE06": {"valence_band_top_eV": -0.63, "conduction_band_bottom_eV": 4.59}}, "host_static_permittivity_in_r²SCAN_principal_values": [8.0, 8.0, 9.3], "r²SCAN": {"moments_and_shares": "within VASP's atomic spheres", "nearest_atoms_of_the_replaced_atom_Å": {"N": [1.89, 1.89, 1.89, 1.89]}, "by_charge": {"+3": {"nearest_atoms_Å": {"N": [1.87, 1.87, 1.88, 1.9]}, "guest_off_its_site_Å": 0.04, "largest_move_of_a_host_atom_Å": 0.13, "the_cell's_moment_μB": 0, "highest_filled_orbital": {"eV": -0.36, "percent_on_the_guest": 0}, "lowest_empty_orbital": {"eV": 2.31, "percent_on_the_guest": 72}}, "+2": {"nearest_atoms_Å": {"N": [1.9, 1.93, 1.96, 1.96]}, "guest_off_its_site_Å": 0.11, "largest_move_of_a_host_atom_Å": 0.1, "the_cell's_moment_μB": 1, "moment_on_the_guest_μB": 0.78, "highest_filled_orbital": {"eV": 1.9, "percent_on_the_guest": 72}, "lowest_empty_orbital": {"eV": 2.47, "percent_on_the_guest": 74}}, "+1": {"nearest_atoms_Å": {"N": [1.99, 1.99, 2.0, 2.07]}, "guest_off_its_site_Å": 0.18, "largest_move_of_a_host_atom_Å": 0.16, "the_cell's_moment_μB": 2, "moment_on_the_guest_μB": 1.58, "highest_filled_orbital": {"eV": 2.13, "percent_on_the_guest": 75}, "lowest_empty_orbital": {"eV": 3.94, "percent_on_the_guest": 69}}, "0": {"is_settled": false, "nearest_atoms_Å": {"N": [2.02, 2.03, 2.05, 2.18]}, "guest_off_its_site_Å": 0.22, "largest_move_of_a_host_atom_Å": 0.24, "the_cell's_moment_μB": 3, "moment_on_the_guest_μB": 2.04, "highest_filled_orbital": {"eV": 2.84, "percent_on_the_guest": 58}, "lowest_empty_orbital": {"eV": 3.95, "percent_on_the_guest": 71}}, "-1": {"is_settled": false, "nearest_atoms_Å": {"N": [2.06, 2.06, 2.08, 2.31]}, "guest_off_its_site_Å": 0.54, "largest_move_of_a_host_atom_Å": 0.3, "the_cell's_moment_μB": 0, "highest_filled_orbital": {"eV": 3.34, "percent_on_the_guest": 72}, "lowest_empty_orbital": {"eV": 4.61, "percent_on_the_guest": 69}}, "-2": {"is_settled": false, "nearest_atoms_Å": {"N": [2.12, 2.19, 2.21, 2.21]}, "guest_off_its_site_Å": 0.27, "largest_move_of_a_host_atom_Å": 0.49, "the_cell's_moment_μB": 5, "moment_on_the_guest_μB": 2.96, "highest_filled_orbital": {"eV": 3.39, "percent_on_the_guest": 66}, "lowest_empty_orbital": {"eV": 4.88, "percent_on_the_guest": 65}}}}, "HSE06": {"moments_and_shares": "Hirshfeld's and Voronoi's, in our DFT code", "nearest_atoms_of_the_replaced_atom_Å": {"N": [1.89, 1.9, 1.9, 1.9]}, "by_charge": {"+3": {"nearest_atoms_Å": {"N": [1.86, 1.86, 1.87, 1.88]}, "guest_off_its_site_Å": 0.04, "largest_move_of_a_host_atom_Å": 0.13, "the_cell's_moment_μB": 0, "highest_filled_orbital": {"eV": -0.39, "percent_on_the_guest": 0}, "lowest_empty_orbital": {"eV": 3.36, "percent_on_the_guest": 51}}, "+2": {"nearest_atoms_Å": {"N": [1.89, 1.92, 1.95, 1.95]}, "guest_off_its_site_Å": 0.11, "largest_move_of_a_host_atom_Å": 0.1, "the_cell's_moment_μB": 1, "moment_on_the_guest_μB": 0.69, "highest_filled_orbital": {"eV": 1.92, "percent_on_the_guest": 52}, "lowest_empty_orbital": {"eV": 3.59, "percent_on_the_guest": 53}}, "+1": {"nearest_atoms_Å": {"N": [1.97, 1.97, 1.97, 2.07]}, "guest_off_its_site_Å": 0.19, "largest_move_of_a_host_atom_Å": 0.14, "the_cell's_moment_μB": 2, "moment_on_the_guest_μB": 1.42, "highest_filled_orbital": {"eV": 2.2, "percent_on_the_guest": 56}, "lowest_empty_orbital": {"eV": 4.91, "percent_on_the_guest": 40}}, "0": {"nearest_atoms_Å": {"N": [2.0, 2.01, 2.02, 2.17]}, "guest_off_its_site_Å": 0.21, "largest_move_of_a_host_atom_Å": 0.2, "the_cell's_moment_μB": 3, "moment_on_the_guest_μB": 1.92, "highest_filled_orbital": {"eV": 3.17, "percent_on_the_guest": 38}, "lowest_empty_orbital": {"eV": 4.94, "percent_on_the_guest": 42}}, "-1": {"nearest_atoms_Å": {"N": [2.05, 2.05, 2.06, 2.3]}, "guest_off_its_site_Å": 0.51, "largest_move_of_a_host_atom_Å": 0.26, "the_cell's_moment_μB": 0, "highest_filled_orbital": {"eV": 3.66, "percent_on_the_guest": 52}, "lowest_empty_orbital": {"eV": 5.64, "percent_on_the_guest": 35}}, "-2": {"nearest_atoms_Å": {"N": [2.11, 2.18, 2.2, 2.2]}, "guest_off_its_site_Å": 0.26, "largest_move_of_a_host_atom_Å": 0.46, "the_cell's_moment_μB": 5, "moment_on_the_guest_μB": 2.93, "highest_filled_orbital": {"eV": 3.72, "percent_on_the_guest": 43}, "lowest_empty_orbital": {"eV": 5.92, "percent_on_the_guest": 26}}}}, "DD-RSH-CAM": {"moments_and_shares": "Hirshfeld's and Voronoi's, in our DFT code", "nearest_atoms_of_the_replaced_atom_Å": {"N": [1.89, 1.89, 1.9, 1.9]}, "by_charge": {"+3": {"nearest_atoms_Å": {"N": [1.85, 1.85, 1.86, 1.88]}, "guest_off_its_site_Å": 0.03, "largest_move_of_a_host_atom_Å": 0.13, "the_cell's_moment_μB": 0, "highest_filled_orbital": {"eV": -0.41, "percent_on_the_guest": 0}, "lowest_empty_orbital": {"eV": 4.36, "percent_on_the_guest": 50}}, "+2": {"nearest_atoms_Å": {"N": [1.89, 1.92, 1.94, 1.95]}, "guest_off_its_site_Å": 0.1, "largest_move_of_a_host_atom_Å": 0.1, "the_cell's_moment_μB": 1, "moment_on_the_guest_μB": 0.71, "highest_filled_orbital": {"eV": 1.82, "percent_on_the_guest": 51}, "lowest_empty_orbital": {"eV": 4.56, "percent_on_the_guest": 53}}, "+1": {"nearest_atoms_Å": {"N": [1.97, 1.97, 1.98, 2.06]}, "guest_off_its_site_Å": 0.18, "largest_move_of_a_host_atom_Å": 0.13, "the_cell's_moment_μB": 2, "moment_on_the_guest_μB": 1.46, "highest_filled_orbital": {"eV": 2.07, "percent_on_the_guest": 55}, "lowest_empty_orbital": {"eV": 5.87, "percent_on_the_guest": 39}}, "0": {"nearest_atoms_Å": {"N": [2.0, 2.01, 2.02, 2.17]}, "guest_off_its_site_Å": 0.2, "largest_move_of_a_host_atom_Å": 0.2, "the_cell's_moment_μB": 3, "moment_on_the_guest_μB": 1.98, "highest_filled_orbital": {"eV": 3.31, "percent_on_the_guest": 39}, "lowest_empty_orbital": {"eV": 5.91, "percent_on_the_guest": 41}}, "-2": {"nearest_atoms_Å": {"N": [2.12, 2.2, 2.22, 2.22]}, "guest_off_its_site_Å": 0.25, "largest_move_of_a_host_atom_Å": 0.46, "the_cell's_moment_μB": 5, "moment_on_the_guest_μB": 3.04, "highest_filled_orbital": {"eV": 3.78, "percent_on_the_guest": 44}, "lowest_empty_orbital": {"eV": 6.87, "percent_on_the_guest": 18}}}}}, "structure": {"host": {"relaxed_in": "r²SCAN", "relaxed_by": "our DFT code", "cell": {"a": 10.019, "b": 6.231, "c": 7.364, "beta": 132.87}, "sites": [["Ga", "2a", 0, 0, 0], ["Al", "2a", 0.0854, 0, 0.6667], ["Al", "2a", 0.5012, 0, 0.0005], ["Al", "2a", 0.5827, 0, 0.666], ["Al", "4b", 0.2511, 0.2502, 0.5008], ["Al", "4b", 0.3348, 0.2494, 0.1681], ["N", "2a", 0.3109, 0, 0.0007], ["N", "2a", 0.3929, 0, 0.6667], ["N", "2a", 0.8052, 0, 1], ["N", "2a", 0.8928, 0, 0.6602], ["N", "4b", 0.0613, 0.2506, 0.5008], ["N", "4b", 0.1471, 0.2548, 0.1709]], "starting_structure": "an ordered model of a disordered alloy, made by putting other elements into a structure from the Materials Project or the Crystallography Open Database and relaxing it with the learned potential PET-OMat"}, "defect_in_r²SCAN": {"supercell_vectors_Å": [[-5.009, -6.231, -5.396], [5.009, -6.231, 5.396], [-5.01, -6.231, 5.398]], "the_16_nearest_atoms_from_the_guest_by_charge_Å": {"+3": [["N", 0.51, 1.55, -0.91], ["N", -1.87, 0.02, 0.01], ["N", 0.57, -0.01, 1.79], ["N", 0.56, -1.57, -0.91], ["N", 3.05, -0.04, 0.01], ["Al", 2.57, -0.01, 1.82], ["Al", 2.57, -1.59, -0.93], ["Ga", 2.58, 1.58, -0.93], ["Al", -0.05, 1.63, 2.74], ["Al", -2.58, -0.01, 1.88], ["Al", -2.58, 1.62, -0.95], ["Al", -0.07, -1.64, 2.74], ["Al", -0.06, 3.2, 0.03], ["Al", -0.06, -3.21, 0.03], ["Al", -0.07, 1.56, -2.81], ["Al", -0.04, -1.58, -2.8]], "+2": [["N", 0.43, 1.58, -0.97], ["N", 0.51, -0.07, 1.86], ["N", 0.54, -1.65, -0.92], ["N", -1.96, 0.0, 0.02], ["N", 2.95, -0.07, 0.01], ["Ga", 2.48, 1.56, -0.93], ["Al", 2.47, -0.04, 1.84], ["Al", 2.48, -1.63, -0.93], ["Al", -0.1, 1.57, 2.74], ["Al", -0.12, 3.16, 0.02], ["Al", -2.63, 1.57, -0.93], ["Al", -0.14, 1.53, -2.8], ["Al", -0.1, -1.61, -2.76], ["Al", -2.63, -0.03, 1.84], ["Al", -0.14, -1.66, 2.74], ["Al", -0.12, -3.21, 0.02]], "+1": [["N", 0.39, 1.69, -0.99], ["N", 0.46, 0.0, 1.94], ["N", 0.46, -1.68, -0.98], ["N", -2.07, 0.04, 0.01], ["N", 2.83, -0.02, 0.0], ["Al", 2.37, 0.01, 1.85], ["Al", 2.38, -1.6, -0.95], ["Ga", 2.36, 1.62, -0.95], ["Al", -0.22, -1.59, 2.74], ["Al", -0.2, -3.17, 0.0], ["Al", -0.19, 1.6, 2.74], ["Al", -0.2, 3.19, 0.0], ["Al", -0.19, -1.58, -2.77], ["Al", -0.22, 1.59, -2.78], ["Al", -2.69, 0.01, 1.8], ["Ga", -2.7, -1.56, -0.92]], "0, not settled": [["N", 0.68, 0.22, 1.89], ["N", 0.67, -1.52, -1.17], ["N", -2.03, 0.24, -0.12], ["N", 0.53, 1.81, -1.09], ["Al", -0.05, -1.4, 2.53], ["Al", -0.03, -2.9, -0.09], ["N", 3.04, 0.14, -0.1], ["Al", -2.55, 0.17, 1.7], ["Ga", -2.55, -1.4, -1.04], ["Al", 2.56, 0.19, 1.73], ["Al", 2.55, -1.41, -1.06], ["Al", -0.01, 1.79, 2.63], ["Ga", 2.47, 1.75, -1.05], ["Al", 0.0, -1.4, -2.91], ["Al", -2.55, 1.77, -1.05], ["Al", -0.03, 3.32, -0.13]], "-1, not settled": [["N", 0.11, -1.79, -1.02], ["N", 0.12, -0.03, 2.06], ["N", -0.07, 1.79, -1.05], ["N", -2.31, 0.04, 0.01], ["Ga", 1.88, 1.52, -0.9], ["N", 2.63, -0.1, 0.06], ["Al", 1.98, -1.59, -0.92], ["Al", 1.99, -0.01, 1.84], ["Al", -0.54, 1.57, 2.74], ["Al", -0.58, -1.6, 2.74], ["Al", -0.57, -3.18, 0.01], ["Al", -0.55, -1.61, -2.75], ["Al", -0.58, 3.18, 0.01], ["Al", -0.6, 1.59, -2.78], ["Al", -2.98, -0.01, 1.77], ["Al", -2.97, 1.55, -0.91]], "-2, not settled": [["N", -2.12, 0.13, 0.03], ["N", 1.05, -1.64, -1.0], ["N", 0.94, 1.75, -0.98], ["N", 1.03, 0.07, 1.96], ["Ga", -2.24, -1.52, -0.92], ["Al", -2.28, 0.07, 1.85], ["Al", -2.29, 1.67, -0.93], ["Al", 0.25, -2.98, 0.02], ["Al", 0.24, -1.47, 2.63], ["Al", 0.28, -1.46, -2.67], ["Al", 0.27, 1.6, 2.65], ["Al", 0.25, 1.59, -2.68], ["Al", 0.26, 3.14, 0.01], ["Al", 2.87, -1.49, -0.91], ["Al", 2.85, 0.06, 1.8], ["Ga", 2.82, 1.61, -0.91]]}}}, "notes": {"on all the methods": ["Charges from +3 to −3 were calculated, in a supercell of 64 atoms whose images lie 9.6 Å apart. There, at one mean-value k-point, away from Γ, VASP relaxed 202 defect structures with PBEsol, and then, with r²SCAN, the best at each charge that the defect held. A relaxation stops, often at its first step in the second functional, once it is predicted to gain under 4 meV more in the first or 8 meV in the second (16 after its first step), and that gain is counted. One that runs out of steps may have up to 50 meV left. The size correction (after Kumagai and Oba) uses a static permittivity of 8.0 to 9.3 by axis. Of the structures in PBEsol, 60 began from random distortions on the reported site, at charges of +3, +2, +1, 0, −1, −2 and −3. Where PBEsol left other forms near the best there, the lowest few were relaxed in r²SCAN too. Last, eight in PBEsol began from the best structure of a nearby charge. That stage, with its finds carried to nearby charges, lowered the first supercell's own state by 0.10 eV at −3. Each of three sites of Al had its own search through the charges. The numbers here are for the site Al5, on which the defect costs least in r²SCAN, to within 0.05 eV, at a charge of 0. Of the five sites that Al has, only three were calculated.", "The levels on the other sites are only for information, and are from r²SCAN's energies in the first supercell, counted from HSE06's valence-band top. On Al4 it costs 0.02 eV less in mid-gap, and has (+3/+2) at 1.65 eV; (+2/+1) at 2.30 eV; (+1/0) at 4.08 eV; (0/−1) at 4.60 eV; (−1/−2) at 5.05 eV. On Al3 it costs 0.02 eV more in mid-gap, and has (+3/+2) at 1.55 eV; (+2/+1) at 2.24 eV; (+1/0) at 4.14 eV; (0/−1) at 4.78 eV; (−1/−2) at 4.81 eV.", "Only the nearest neighbours are listed, so longer bonds may be left out.", "An element's sites are numbered in the order in which the structure lists them.", "Every value leaves out spin–orbit coupling, which in r²SCAN hardly changes the host's gap. It is strong in the 5d shell of W, so any level or spin that involves that shell is less sure.", "The host was relaxed with its symmetry kept. On a coarser k-mesh that both codes took, VASP's gap with the supercell's PAW files differs from our DFT code's in HSE06 by −0.008 eV (−0.2%), and in DD-RSH-CAM by −0.045 eV (−0.7%). The conduction-band bottom is set by our DFT code's gap, so depths below it from VASP's cells would change by as much against VASP's own.", "DD-RSH-CAM's share of exact exchange comes from the electronic permittivity in r²SCAN, and wasn't made self-consistent. Fitted to the screening in the random-phase approximation on r²SCAN's bands, its inverse range is 1.44 Å⁻¹.", "The search can still miss a lower structure. In 91 settled defects of a random sample, twelve further random starting structures at each charge that they held lowered the least energy at some Fermi level by over 0.1 eV in 11, in r²SCAN's first supercell. The median of those falls was 0.4 eV (17% of the gap), and the largest 1.9 eV. Counting unstable charges too, 27 of 424 states fell by over 0.1 eV. This record's values include no such further random structures.", "At a charge of −3, the stage with random starts replaced the search's earlier state, for a gain of under 0.5 eV. That earlier state didn't go on to any larger supercell or hybrid, where it could be the lower. ", "To scale any error here, 0.1 eV is 1.9% of this crystal's gap in HSE06. The tests and other runs of ours that the methods' notes cite mostly used earlier builds of the programs."], "on r²SCAN": ["Aligned by the mean electrostatic potential, HSE06's valence-band top lies 0.63 eV below r²SCAN's, and its conduction-band bottom 0.11 eV above r²SCAN's, whose gap is 4.48 eV with the supercell's settings. Unless it is said below, a deep level stays put while those edges move, so its depth changes by that edge's shift.", "With r²SCAN, VASP also relaxed the states that are stable or nearly so in a larger supercell, of 128 atoms whose images lie 11.8 Å apart, and corrected them likewise. That changed their energies by −0.07 eV at +3, −0.01 eV at +2, +0.01 eV at +1, +0.01 eV at 0, +0.04 eV at −1, +0.13 eV at −2 and +0.42 eV at −3. The results include those changes, while the structures and the relaxation that follows a capture are the first cell's. Any other charge takes the change of the nearest one that was repeated. Counting from the valence-band top, the first cell alone gave (+3/+2) at 1.64 eV; (+2/+1) at 2.28 eV; (+1/0) at 4.00 eV; (0/−1) at 4.87 eV; (−1/−2) at 4.93 eV.", "At a charge of +3, it has 4 N at 1.88 Å, where Al had 4 N at 1.89 Å. At a charge of +2, with one unpaired electron and 87% of the atoms' spin on one W, it has 4 N at 1.90 to 1.96 Å, where Al had 4 N at 1.89 Å. At a charge of +1, with two unpaired electrons and 88% of the atoms' spin on one W, it has 4 N at 1.99 to 2.07 Å, where Al had 4 N at 1.89 Å. At a charge of 0, with three unpaired electrons and 84% of the atoms' spin on one W, it has 4 N at 2.02 to 2.18 Å, where Al had 4 N at 1.89 Å. At a charge of −1, it has 4 N at 2.06 to 2.31 Å, where Al had 4 N at 1.89 Å, and lies 0.5 Å off the site.", "At a charge of −3 it or the atoms near it can rearrange, but the best such structure that was found misses being stable by 0.54 eV where it comes nearest: it has 3 N at 1.99 to 2.05 Å, where Al had 4 N at 1.89 Å (of which 1 N is now 2.63 Å away), and lies 0.5 Å off the site.", "These energies put the crystal 2 meV per atom above its competing phases of other formulas, which is within the functional's error, so it is taken as level with them, which narrows the chemical potentials' range or fixes them.", "At a charge of +2 the defect can capture an electron from the conduction-band bottom, which frees 2.93 eV. The atoms then move, by 1.5 amu^½ Å in mass-weighted distance, and give 0.68 eV to phonons, so the emission peaks at 2.24 eV. Of that relaxation, 0.25 eV is the correction for the cell's size, mostly for the ions' polarisation beyond it. The motion and its forces are only those within the cell. By the forces that set off that motion, the phonons' mean energy is 93 meV, and so the Huang–Rhys factor is 7.4. That makes the band 0.59 eV wide at half its height in the cold, and 0.61 eV at 300 K. The two states' parabolas cross 1.8 eV up, which is the classical barrier to capture without light. Any error in HSE06's gap passes into these energies. Stiff modes rule the phonons' mean energy, so the Huang–Rhys factor is a lower bound. This isn't the light of a transition within W's own d or f shells, which wasn't calculated. In our tests of an earlier version of this method in GaN, emission peaks were 0.15 to 0.9 eV too low, or 4 to 26% of its gap.", "Where W has a partly filled d or f shell, its levels are less sure, since r²SCAN misplaces such a shell. The spin isn't settled, since in the first supercell, with one unpaired electron the charge of 0 lies only about 0.14 eV higher than with three; and with two unpaired electrons the charge of −1 lies only about 0.13 eV higher than with none; and with one unpaired electron the charge of −2 lies only about 0.10 eV higher than with five. That near the conduction-band bottom, and at so high a charge, (−1/−2) may not lie in the gap at all, given the error of the correction for the cell's size.", "N₂ is taken as no richer than at 1000 K and 1 bar, and all else is at 0 K. With the Fermi level less than 1.22 eV above the valence-band top its energy is below zero, so it would form until it had pushed the Fermi level back.", "The size correction reaches 2.4 eV in the first supercell, so the energy at a charge of +3 and −3 is less sure. The charge −1 is stable by only 0.05 eV, which is within this method's error, so it may not be stable at all. Its structure at a charge of −2 isn't described here, and may differ by bonds that are broken or made. HSE06 often makes so wide a gap too narrow, by a few tenths of an eV or, in the widest, by over 2 eV, so levels may lie further from one edge or both than is given, and one just inside the true gap may be missed. The edges' error also passes into the formation energies of charged states, and of those with a shallow or localised carrier.", "The chemical potentials rest on energies at 0 K in r²SCAN, by our DFT code, of the elements, the host and any competing phases, each relaxed within its symmetry and searched for lower magnetic states in small cells. Those phases were picked from lists of known and predicted crystals by earlier calculations and learned potentials' estimates, so one may have been missed. Unmeasured cells that seem to be only the host with a little of the guest weren't counted."], "on HSE06": ["Our DFT code then relaxed the perfect cell and eleven of the defect's structures in HSE06, on the same lattice. The perfect cell's atoms moved by up to 0.01 Å, which gained 0.01 eV, and the defect's structures were given the same moves beforehand. The valence-band top and the gap of 5.23 eV are HSE06's by our DFT code for the crystal's own cell, whose atoms were relaxed likewise, but on a k-mesh and with its symmetry kept. That hardly changed the gap.", "At each structure's end our DFT code searched for a lower electronic state, with the net spin free. The atoms were held in that search, so it can miss a state that is lower only once they have moved. For the states that count it found none more than 0.03 eV lower.", "With r²SCAN, VASP also relaxed the states that are stable or nearly so in a larger supercell, of 128 atoms whose images lie 11.8 Å apart, and corrected them likewise. That changed their energies by −0.07 eV at +3, −0.01 eV at +2, +0.01 eV at +1, +0.01 eV at 0, +0.04 eV at −1, +0.13 eV at −2 and +0.42 eV at −3. HSE06 wasn't run in that cell, and its energies at those charges are given the same changes. Any other charge takes the change of the nearest one that was repeated.", "As the Fermi level rises through the gap, the defect's charge goes from +3 to +2, then +1, then 0, then −1, then −2. (+3/+2) lies 1.56 eV above the valence-band top and 3.67 eV below the conduction-band bottom. (+2/+1) lies 2.23 eV above the valence-band top and 3.00 eV below the conduction-band bottom. (+1/0) lies 3.93 eV above the valence-band top and 1.30 eV below the conduction-band bottom. (0/−1) lies 4.85 eV above the valence-band top and 0.38 eV below the conduction-band bottom. (−1/−2) lies 4.94 eV above the valence-band top and 0.29 eV below the conduction-band bottom.", "Counting from the valence-band top, the study from r²SCAN's energies, in the same gap, has (+3/+2) at 1.70 eV; (+2/+1) at 2.30 eV; (+1/0) at 4.00 eV; (0/−1) at 4.91 eV; (−1/−2) at 5.01 eV.", "At a charge of +3, it has 4 N at 1.86 Å, where Al had 4 N at 1.89 Å. At a charge of +2, with one unpaired electron and 70% of the atoms' spin on one W, it has 4 N at 1.89 to 1.95 Å, where Al had 4 N at 1.89 Å. At a charge of +1, with two unpaired electrons and 71% of the atoms' spin on one W, it has 4 N at 1.97 to 2.07 Å, where Al had 4 N at 1.89 Å. At a charge of 0, with three unpaired electrons and 64% of the atoms' spin on one W, it has 4 N at 2.00 to 2.17 Å, where Al had 4 N at 1.89 Å. At a charge of −1, it has 4 N at 2.05 to 2.30 Å, where Al had 4 N at 1.89 Å, and lies 0.5 Å off the site.", "At a charge of −3 it can rearrange, but the best such structure that was found misses being stable by 0.54 eV where it comes nearest: it has 3 N at 1.98 to 2.05 Å, where Al had 4 N at 1.89 Å (of which 1 N is now 2.64 Å away), and lies 0.5 Å off the site.", "The defect's own relaxation in HSE06 gained 0.04 eV at +3, 0.03 eV at +2, 0.03 eV at +1, 0.04 eV at 0, 0.06 eV at −1, 0.01 eV at −2 and 0.02 eV at −3.", "At a charge of +2 the defect can capture an electron from the conduction-band bottom, which frees 3.00 eV. The atoms then move, by 1.6 amu^½ Å in mass-weighted distance, and give 0.76 eV to phonons, so the emission peaks at 2.25 eV. Of that relaxation, 0.25 eV is the correction for the cell's size, mostly for the ions' polarisation beyond it. The motion and its forces are only those within the cell. By the forces that set off that motion, the phonons' mean energy is 93 meV, and so the Huang–Rhys factor is 8.1. That makes the band 0.62 eV wide at half its height in the cold, and 0.64 eV at 300 K. The two states' parabolas cross 1.7 eV up, which is the classical barrier to capture without light. Any error in HSE06's gap passes into these energies. Stiff modes rule the phonons' mean energy, so the Huang–Rhys factor is a lower bound. This isn't the light of a transition within W's own d or f shells, which wasn't calculated. This hybrid's light, as it's calculated here, wasn't checked against measurement.", "Where W has a partly filled d or f shell, its levels are less sure, since its starting structures and spins come from semilocal functionals, and a hybrid too can misplace such a shell. That near the conduction-band bottom, and at so high a charge, (−1/−2) may not lie in the gap at all, given the error of the correction for the cell's size.", "The charge −1 is stable by only 0.05 eV, which is within this method's error, so it may not be stable at all. HSE06 often makes so wide a gap too narrow, by a few tenths of an eV or, in the widest, by over 2 eV, so levels may lie further from one edge or both than is given, and one just inside the true gap may be missed."], "on DD-RSH-CAM": ["Our DFT code then relaxed the perfect cell and twelve of the defect's structures in DD-RSH-CAM, on the same lattice. The perfect cell's atoms moved by up to 0.01 Å, which gained 0.00 eV, and the defect's structures were given the same moves beforehand. The valence-band top and the gap of 5.99 eV are DD-RSH-CAM's by our DFT code for the crystal's own cell, whose atoms were relaxed likewise, but on a k-mesh and with its symmetry kept. That hardly changed the gap. DD-RSH-CAM's share of exact exchange falls from 100% at short range to 23% at long range, which is the inverse of the crystal's electronic permittivity, and is half way between at 0.3 Å.", "At each structure's end our DFT code searched for a lower electronic state, with the net spin free. The atoms were held in that search, so it can miss a state that is lower only once they have moved. For the states that count it found none more than 0.03 eV lower.", "With r²SCAN, VASP also relaxed the states that are stable or nearly so in a larger supercell, of 128 atoms whose images lie 11.8 Å apart, and corrected them likewise. That changed their energies by −0.07 eV at +3, −0.01 eV at +2, +0.01 eV at +1, +0.01 eV at 0, +0.04 eV at −1, +0.13 eV at −2 and +0.42 eV at −3. DD-RSH-CAM wasn't run in that cell, and its energies at those charges are given the same changes. Any other charge takes the change of the nearest one that was repeated.", "As the Fermi level rises through the gap, the defect's charge goes from +3 to +2, then +1, then 0, then −2. (+3/+2) lies 2.01 eV above the valence-band top and 3.98 eV below the conduction-band bottom. (+2/+1) lies 2.65 eV above the valence-band top and 3.34 eV below the conduction-band bottom. (+1/0) lies 4.47 eV above the valence-band top and 1.51 eV below the conduction-band bottom. (0/−2) lies 5.46 eV above the valence-band top and 0.53 eV below the conduction-band bottom. It takes more than one electron at once (negative U), and there the charge −1 lies 0.11 eV higher.", "Counting from the valence-band top, the study from r²SCAN's energies, in HSE06's gap of 5.2 eV, has (+3/+2) at 1.70 eV; (+2/+1) at 2.30 eV; (+1/0) at 4.00 eV; (0/−1) at 4.91 eV; (−1/−2) at 5.01 eV. That puts (+3/+2) 3.53 eV, (+2/+1) 2.93 eV, (+1/0) 1.23 eV, (0/−1) 0.32 eV and (−1/−2) 0.21 eV below HSE06's conduction-band bottom.", "At a charge of +3, it has 4 N at 1.85 to 1.88 Å, where Al had 4 N at 1.89 Å. At a charge of +2, with one unpaired electron and 71% of the atoms' spin on one W, it has 4 N at 1.89 to 1.95 Å, where Al had 4 N at 1.89 Å. At a charge of +1, with two unpaired electrons and 73% of the atoms' spin on one W, it has 4 N at 1.97 to 2.06 Å, where Al had 4 N at 1.89 Å. At a charge of 0, with three unpaired electrons and 66% of the atoms' spin on one W, it has 4 N at 2.00 to 2.17 Å, where Al had 4 N at 1.89 Å. At a charge of −2, with five unpaired electrons and 61% of the atoms' spin on one W, it has 4 N at 2.12 to 2.22 Å, where Al had 4 N at 1.89 Å.", "The defect's own relaxation in DD-RSH-CAM gained 0.06 eV at +3, 0.04 eV at +2, 0.04 eV at +1, 0.05 eV at 0, 0.09 eV at −1, 0.03 eV at −2 and 0.03 eV at −3.", "At a charge of +2 the defect can capture an electron from the conduction-band bottom, which frees 3.34 eV. The atoms then move, by 1.5 amu^½ Å in mass-weighted distance, and give 0.79 eV to phonons, so the emission peaks at 2.55 eV. Of that relaxation, 0.25 eV is the correction for the cell's size, mostly for the ions' polarisation beyond it. The motion and its forces are only those within the cell. By the forces that set off that motion, the phonons' mean energy is 96 meV, and so the Huang–Rhys factor is 8.3. That makes the band 0.65 eV wide at half its height in the cold, and 0.66 eV at 300 K. The two states' parabolas cross 2.1 eV up, which is the classical barrier to capture without light. Any error in DD-RSH-CAM's gap passes into these energies. Stiff modes rule the phonons' mean energy, so the Huang–Rhys factor is a lower bound. This isn't the light of a transition within W's own d or f shells, which wasn't calculated. This hybrid's light, as it's calculated here, wasn't checked against measurement.", "Where W has a partly filled d or f shell, its levels are less sure, since its starting structures and spins come from semilocal functionals, and a hybrid too can misplace such a shell."]}, "run_times": ["HSE06 single point, with a search for lower states, in our DFT code, 2 runs (64 atoms): 99 to 159 s each on 8 vCPUs (AMD EPYC).", "HSE06 relaxation, with a search for lower states, in our DFT code, 12 runs (64 atoms): 53 to 2,166 s each on 8 vCPUs (AMD EPYC, Intel Xeon).", "HSE06 band edges of the host in our DFT code (16 atoms): 16 s on 16 vCPUs (AMD EPYC).", "HSE06 relaxation of the host's own cell in our DFT code (16 atoms): 155 s on 8 vCPUs (Intel Xeon).", "HSE06 band edges of the host in our DFT code (16 atoms): 84 s on 8 vCPUs (Intel Xeon).", "DD-RSH-CAM single point, with a search for lower states, in our DFT code, 2 runs (64 atoms): 124 to 222 s each on 8 vCPUs (AMD EPYC).", "DD-RSH-CAM relaxation, with a search for lower states, in our DFT code, 13 runs (64 atoms): 70 to 5,928 s each on 8 vCPUs (AMD EPYC, Intel Xeon).", "DD-RSH-CAM band edges of the host in our DFT code (16 atoms): 28 s on 16 vCPUs (AMD EPYC).", "DD-RSH-CAM relaxation of the host's own cell in our DFT code (16 atoms): 94 s on 8 vCPUs (AMD EPYC).", "DD-RSH-CAM band edges of the host in our DFT code (16 atoms): 79 s on 8 vCPUs (AMD EPYC).", "HSE06 single point of a reference in our DFT code, 2 runs (1 atoms): 12 to 24 s each on 8 vCPUs (AMD EPYC).", "r²SCAN single point, with a search for lower states, in our DFT code, 7 runs (64 atoms): 20 to 82 s each on 8 vCPUs (AMD EPYC, Intel Xeon).", "r²SCAN single point of a reference in our DFT code, 2 runs (1 atoms): 3 to 6 s each on 8 vCPUs (AMD EPYC).", "G₀W₀ of the host in our DFT code (16 atoms): 24 s on 16 vCPUs (AMD EPYC).", "G₀W₀ of a doped supercell in our DFT code (64 atoms): 35 s on 16 vCPUs (Intel Xeon)."]}